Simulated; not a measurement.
{"formula": "Ra2SrSe3", "space_group": "P-3m1", "property": "point defect", "of": {"defect": "interstitial Se"}, "method": {"name": "r²SCAN+rVV10 supercell at one k-point, searched from several starting structures in PBEsol, corrected for its size, and set against HSE06's band edges", "program": "VASP 6.6.1, with our DFT code for the band edges and the permittivity, and pydefect 0.10.1 for the correction", "known_error": "This sort of defect wasn't checked systematically, but donors' levels deeper than 0.1 eV were 0.4 eV from measured ones on average, and anion vacancies' 0.6 eV; formation energies were 0.5 eV off for Schottky and Frenkel pairs, nearly all in halides, and a like calculation of neutral oxygen vacancies was 0.8 eV off."}, "notes": ["Charges from +2 to −2 were calculated, in a supercell of 54 atoms whose images lie 14.0 Å apart. There, at one mean-value k-point, away from Γ, VASP relaxed 17 defect structures with PBEsol, and then, with r²SCAN+rVV10, the best at each charge that the defect held. A relaxation stops, often at its first step in the second functional, once it is predicted to gain under 4 meV more in the first or 8 meV in the second, and that gain is counted. One that runs out of steps may have up to 50 meV left. The size correction (after Kumagai and Oba) uses a static permittivity of 11.4 to 11.6 by axis.", "The remaining notes are on the crystal's structure and ground state.", "Nearly all the compounds of Ra from which the hull is built are copies of like elements' compounds, so a missing competing phase is likelier than usual.", "The gap in r²SCAN+rVV10 is typically 20 to 30% too narrow, by our tests.", "With spin–orbit coupling a gap in r²SCAN+rVV10 is usually too narrow, so it needn't be nearer the real one than the gap without."], "values": {"host_band_gap_eV": 2.96, "stable_charges": [2, 0, -2], "further_charges_may_be_stable": true, "transition_levels": [{"charges": "+2/0", "above_valence_band_eV": 0.55, "below_conduction_band_eV": 2.41}, {"charges": "0/-2", "above_valence_band_eV": 2.6, "below_conduction_band_eV": 0.36}], "formation_energy_with_fermi_level_at_valence_band_top_eV": {"+2": 0.3, "+1": 0.9, "0": 1.4, "-1": 4.17, "-2": 6.6}, "formation_energy_with_fermi_level_in_mid_gap_eV": 1.4, "growth_for_these_energies": {"favours_the_defect": "most", "chemical_potentials_from_elements_at_0_K_eV": {"Se": -0.18}, "in_equilibrium_with": ["the phases into which the crystal would decompose, in its place", "solid RaSe (structure by analogy)", "solid RaSe₃ (structure by analogy)"]}, "opposite_growth": {"chemical_potentials_from_elements_at_0_K_eV": {"Se": -4.5}, "in_equilibrium_with": ["the phases into which the crystal would decompose, in its place", "elemental Ra", "solid RaSe (structure by analogy)"], "adds_to_formation_energy_eV": 4.32}, "capture_of_a_carrier": {"charge_before": 2, "captures": "electron", "zero_phonon_line_eV": 2.36, "relaxation_energy_eV": 1.17, "mean_phonon_energy_meV": 20, "huang_rhys_factor": 57.3, "classical_barrier_to_nonradiative_capture_eV": 0.3, "emission_peak_if_radiative_eV": 1.18, "emission_width_at_300_K_eV": 0.6}}, "structure": {"cell": {"a": 4.67, "c": 11.512}, "sites": [["Ra", "2d", "1/3", "2/3", 0.3243], ["Sr", "1a", 0, 0, 0], ["Se", "1b", 0, 0, 0.5], ["Se", "2d", "1/3", "2/3", 0.8514]], "relaxed_in": "r²SCAN+rVV10", "starting_structure": "a guess, made by putting other elements into another crystal's structure, with its cell estimated from like compounds, by learned potentials and a fit to DFT's volumes"}, "ground_state": {"method": "r²SCAN+rVV10", "program": "our DFT code", "energy_above_hull_meV_per_atom": 22, "magnetic_order": "none"}, "notes_on_the_results": {"notes": ["Aligned by the mean electrostatic potential, HSE06's valence-band top lies 0.33 eV below r²SCAN+rVV10's, and its conduction-band bottom 0.17 eV above r²SCAN+rVV10's, whose gap is 2.46 eV with the supercell's settings. These values leave out spin–orbit coupling, which narrows the ground state's gap by 0.14 eV. Unless it is said below, a deep level stays put while those edges move, so its depth changes by that edge's shift.", "The level (+2/0) takes more than one electron at once, but there the charge +1 lies 0.05 eV higher, so near that a negative U isn't shown. The level (0/−2) takes more than one electron at once (negative U), and there the charge −1 lies 0.17 eV higher.", "At a charge of −2, it has 1 Sr at 2.82 Å, 3 Ra at 2.97 Å and 4 Se at 3.35 Å. At a charge of 0, it has 2 Se at 2.54 to 2.80 Å, 1 Sr at 2.80 Å and 1 Ra at 3.00 Å. At a charge of +2, it has 3 Se at 2.49 to 2.61 Å and 1 Sr at 2.88 Å, and one Sr atom has moved 0.8 Å away from it.", "These energies put the crystal 22 meV per atom above its competing phases of other formulas, which is within the functional's error, so it is taken as level with them, which narrows the chemical potentials' range or fixes them. From its element at 0 K, whatever else that would form, it costs 0.18 eV less.", "At a charge of +2 the defect can capture an electron from the conduction-band bottom, which frees 2.36 eV. The atoms then move, by 8.5 amu^½ Å in mass-weighted distance, and give 1.17 eV to phonons, so the emission peaks at 1.18 eV. Of that relaxation, 0.24 eV is the correction for the cell's size, mostly for the ions' polarisation beyond it. The motion and its forces are only those within the cell. By the forces that set off that motion, the phonons' mean energy is 20 meV, and so the Huang–Rhys factor is 57. That makes the band 0.37 eV wide at half its height in the cold, and 0.60 eV at 300 K. The two states' parabolas cross 0.30 eV up, which is the classical barrier to capture without light. Any error in HSE06's gap passes into these energies. This capture is at the level (+2/+1), 0.60 eV above the valence-band top and 2.36 eV below the conduction-band bottom. That isn't among the levels above, since the state at a charge of +1 misses being stable by 0.05 eV where it comes nearest. In that state, with one unpaired electron and 71% of the atoms' spin on two Se, it has 3 Se at 2.57 to 3.10 Å, 1 Sr at 2.84 Å and 1 Ra at 3.07 Å, and one Sr atom has moved 0.8 Å away from it. Stiff modes rule the phonons' mean energy, so the Huang–Rhys factor is a lower bound. In our tests in GaN, this method's emission peaks were 0.15 to 0.9 eV too low.", "Each charge's spin was chosen at a k-point that splits degenerate levels, and in PBEsol unless another came close there, so a higher one may be the true one. Only its likeliest places were calculated, so a lower one may have been missed. Only the nearest neighbours are listed, so longer bonds may be left out. HSE06 often makes so wide a gap too narrow, by a few tenths of an eV or, in the widest, by over 2 eV, so levels may lie further from one edge or both than is given, and one just inside the true gap may be missed. The edges' error also passes into the formation energies of charged states, and of those with a shallow or localised carrier."]}, "run_times": {"this_property": ["Our DFT code, r²SCAN single point, 2 runs (6 atoms): 9 s (50 k-points) and 15 s (243 k-points) on 4 vCPUs (Intel Xeon).", "Our DFT code, r²SCAN single point with band energies, 3 runs (6 atoms): from 8 s (72 k-points, bands at 4 k-points) to 17 s (50 k-points, bands at 52 k-points) on 4 vCPUs (Intel Xeon), summing to 38 s.", "Our DFT code, HSE06 single point with band energies (6 atoms, 50 k-points, bands at 1 k-point): 1.7 min on 16 vCPUs (Intel Xeon).", "Our DFT code, r²SCAN DFPT Γ-point phonons, permittivity and Born charges with their ground state (6 atoms, 72 k-points, 72-point k-mesh for the field's response in a reduced basis, 400-point k-mesh for the sum of the electric susceptibility): 3.1 min on 16 vCPUs (Intel Xeon).", "pydefect, finite-size charge corrections, 18 runs: 2 to 3 s each on 4 vCPUs (AMD EPYC), summing to 50 s.", "Its runs, timed or not, include those on the perfect crystal, and any on an element, but not those behind its hull of competing phases."]}}